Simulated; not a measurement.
{"pair": "Rb–La", "atomic_numbers": [37, 57], "series": ["Short-range repulsion between Rb and another atom", "Short-range repulsion between La and another atom"], "about": "The energy of two neutral atoms as they're pushed together, over that of the separate atoms in the same method. It sets how an ion scatters and slows in plasma etching, sputtering and implantation. Each value is that of the lowest electronic state found with the nuclei at rest. A real collision can be too fast to stay in that state, and can eject electrons, and in a solid the neighbours change the last few eV.", "method": "All-electron calculations in PySCF, spin-unrestricted, with scalar relativity (spin-free X2C), Gaussian nuclei, density fitting and no spin–orbit coupling. The basis is Dyall's uncontracted all-electron triple-zeta one, to which we added even-tempered diffuse functions, and d and f functions in its gaps. It has no counterpoise correction. Of the functionals, r²SCAN is the main one, and only ωB97M-V has a term for dispersion.", "search": "At each distance r²SCAN searched the spins and the numbers of filled σ, π, δ and φ orbitals, in the like double-zeta basis, with real orbitals and the symmetry C2v. It moved one electron at a time, tried the neighbouring distances' configurations and orbitals, and tried opposite spins on the two atoms. The other methods ranked up to twelve of its configurations within 2 eV of its lowest, in that basis. Its own lowest few and each of theirs were then run in the triple-zeta basis, where each method gives its lowest. They all start from r²SCAN's orbitals, so they can miss a state that it puts higher or lacks, as where Hartree–Fock would part the two spins further, or slide into another of the same symmetry. No solution's stability was tested, so one may be a saddle point, and too high. For each free atom, up to eight within 2 eV were run in every method. A d-block atom was also run from every high-spin filling of its s and d orbitals, and of their hybrids. Under about 100 eV, Hartree–Fock then made a like search of its own for the pair, and gives the lower of its two results. MP2 and CCSD(T) weren't run on that search's states.", "correlated_methods": "CCSD(T) is unrestricted MP2 in the triple-zeta basis, plus the difference between CCSD(T) and MP2 in the double-zeta one, without its highest empty orbitals. For the pair it's the lowest over the configurations that are lowest in r²SCAN, ωB97M-V or MP2. A run with an amplitude over 0.6 has broken down, and isn't counted, for the pair or for an atom. CCSD(T) also needs the same Hartree–Fock determinant in both bases. So under 100 eV it isn't given where a jump in the difference between their MP2 correlation energies suggests otherwise, as at about 0.2% of points. MP2 and CCSD(T) correlate the outer 20 of the 94 electrons, and are given only at distances where a gap still lies between those and the rest. In MP2 tests of four heavy pairs that freeze shallow shells, that raised the repulsion by up to 4% at 20 to 110 eV, and by up to 16% at a few eV.", "formulas": "ZBL, Kr–C and Molière aren't calculations of this pair. They're the general screened Coulomb formulas that simulators of sputtering and implantation use, with the last two on Firsov's screening length, as in SDTrimSP's manual (Mutzke et al., report IPP 2019-02).", "numerical_checks": "A sample of 89 pairs was searched again, about twice as widely. Atoms with open d shells are the hardest to search, and there is one such atom in 39 of those pairs, and two in 14. Of the sample's 1845 distances, the second search was over 0.05 eV lower at 5 (at worst by 0.08 eV, for Mg–La at 2.2 Å, or 4% of its energy of 2.11 eV), and the first at 4 (at worst by 0.12 eV, for Br–Zr at 2 Å, or 7.1% of its energy of -1.67 eV). At 24 test geometries of 12 pairs, a much finer grid, exact integrals on the same density, and dropping fewer nearly dependent functions each moved r²SCAN's repulsion by at most 0.004 eV, and at most 0.7%.", "lab_check": "This sort of pair hasn't been checked against measurements, which we have only for pairs of noble gases. Pairs of noble gases missed our check against 26 curves of 14 pairs, which were fitted to the scattering of fast beams between 1954 and 1974, and mostly come from one review (Leonas, Sov. Phys. Usp. 15, 266 (1973)). At the middles of those curves, from 0.4 to 78 eV, r²SCAN's closest approach is off by a mean 5.4% (the mark was 5%, the signed mean is +3.7% and the worst 13%), CCSD(T)'s by 5.4% and the ZBL formula's by 9.7%. In its changes between pairs, of a mean 0.61 Å, r²SCAN is off by 21% (the mark was a third), with the right sign in 219 of the 222 over 0.1 Å.", "doubts": ["CCSD(T) puts the free La atom's configuration that is lowest in r²SCAN 0.4 eV over another. So the two methods' curves end in unlike atoms, and r²SCAN's last few eV are less sure, as are the formulas' errors against them."], "free_atoms_in_r²SCAN": {"Rb": {"spin": 1, "highest_filled_level_eV": -2.49}, "La": {"spin": 3, "highest_filled_level_eV": -2.94, "spin_in_other_methods": {"LDA": 1, "PBE0": 1, "ωB97M-V": 1, "MP2": 1, "CCSD(T)": 1}}}, "energies_eV": [{"distance_Å": 0.35, "r²SCAN": 8101.3, "LDA": 8078.2, "PBE0": 8097.3, "ωB97M-V": 8102.5, "Hartree–Fock": 8121.1, "ZBL": 8342.8, "Kr–C": 7795.2, "Molière": 8738.7}, {"distance_Å": 0.4, "r²SCAN": 5534.6, "LDA": 5515.7, "PBE0": 5532.2, "ωB97M-V": 5536.5, "Hartree–Fock": 5554.1, "MP2": 5547.2, "CCSD(T)": 5548.8, "ZBL": 5768.0, "Kr–C": 5359.9, "Molière": 6281.4}, {"distance_Å": 0.45, "r²SCAN": 3943.8, "LDA": 3927.8, "PBE0": 3942.7, "ωB97M-V": 3946.2, "Hartree–Fock": 3964.2, "MP2": 3956.6, "CCSD(T)": 3958.2, "ZBL": 4099.9, "Kr–C": 3783.2, "Molière": 4613.4}, {"distance_Å": 0.5, "r²SCAN": 2915.7, "LDA": 2901.3, "PBE0": 2915.3, "ωB97M-V": 2918.3, "Hartree–Fock": 2937.8, "MP2": 2929.0, "CCSD(T)": 2930.4, "ZBL": 2980.5, "Kr–C": 2728.9, "Molière": 3442.3}, {"distance_Å": 0.6, "r²SCAN": 1691.1, "LDA": 1679.9, "PBE0": 1690.5, "ωB97M-V": 1693.0, "Hartree–Fock": 1708.5, "MP2": 1701.3, "ZBL": 1659.9, "Kr–C": 1495.6, "Molière": 1981.9}, {"distance_Å": 0.7, "r²SCAN": 995.3, "LDA": 986.1, "PBE0": 995.2, "ωB97M-V": 997.3, "Hartree–Fock": 1011.7, "MP2": 1004.6, "CCSD(T)": 1005.8, "ZBL": 974.4, "Kr–C": 864.3, "Molière": 1177.1}, {"distance_Å": 0.8, "r²SCAN": 604.8, "LDA": 597.2, "PBE0": 605.0, "ωB97M-V": 606.3, "Hartree–Fock": 619.4, "MP2": 611.4, "CCSD(T)": 612.9, "ZBL": 594.8, "Kr–C": 519.2, "Molière": 714.3}, {"distance_Å": 0.9, "r²SCAN": 389.8, "LDA": 383.6, "PBE0": 390.3, "ωB97M-V": 391.4, "Hartree–Fock": 403.2, "MP2": 395.5, "CCSD(T)": 397.0, "ZBL": 374.4, "Kr–C": 320.8, "Molière": 440.5}, {"distance_Å": 1.0, "r²SCAN": 262.4, "LDA": 257.4, "PBE0": 263.1, "ωB97M-V": 264.2, "Hartree–Fock": 274.9, "MP2": 268.1, "CCSD(T)": 269.4, "ZBL": 241.8, "Kr–C": 202.4, "Molière": 275.1}, {"distance_Å": 1.1, "r²SCAN": 181.4, "LDA": 176.9, "PBE0": 182.0, "ωB97M-V": 182.9, "Hartree–Fock": 192.9, "MP2": 185.9, "CCSD(T)": 187.4, "ZBL": 159.7, "Kr–C": 129.7, "Molière": 173.5}, {"distance_Å": 1.2, "r²SCAN": 126.9, "LDA": 122.5, "PBE0": 127.3, "ωB97M-V": 128.1, "Hartree–Fock": 136.9, "MP2": 130.0, "CCSD(T)": 131.5, "ZBL": 107.6, "Kr–C": 84.17, "Molière": 110.4}, {"distance_Å": 1.3, "r²SCAN": 89.19, "LDA": 85.66, "PBE0": 89.6, "ωB97M-V": 90.34, "Hartree–Fock": 97.6, "MP2": 91.86, "CCSD(T)": 93.21, "ZBL": 73.81, "Kr–C": 55.12, "Molière": 70.7}, {"distance_Å": 1.4, "r²SCAN": 62.82, "LDA": 59.96, "PBE0": 63.09, "ωB97M-V": 63.94, "Hartree–Fock": 70.05, "MP2": 65.45, "CCSD(T)": 66.33, "ZBL": 51.48, "Kr–C": 36.38, "Molière": 45.56}, {"distance_Å": 1.5, "r²SCAN": 44.48, "LDA": 41.85, "PBE0": 44.69, "ωB97M-V": 45.28, "Hartree–Fock": 50.83, "MP2": 46.58, "CCSD(T)": 47.26, "ZBL": 36.45, "Kr–C": 24.15, "Molière": 29.5}, {"distance_Å": 1.6, "r²SCAN": 31.72, "LDA": 29.45, "PBE0": 31.9, "ωB97M-V": 32.39, "Hartree–Fock": 37.4, "MP2": 33.27, "CCSD(T)": 33.98, "ZBL": 26.16, "Kr–C": 16.12, "Molière": 19.19}, {"distance_Å": 1.8, "r²SCAN": 16.46, "LDA": 14.69, "PBE0": 16.51, "ωB97M-V": 16.93, "Hartree–Fock": 20.66, "MP2": 17.49, "CCSD(T)": 18.01, "ZBL": 13.97, "Kr–C": 7.269, "Molière": 8.215}, {"distance_Å": 2.0, "r²SCAN": 8.498, "LDA": 7.028, "PBE0": 8.396, "ωB97M-V": 8.679, "Hartree–Fock": 11.6, "MP2": 9.074, "CCSD(T)": 9.464, "ZBL": 7.754, "Kr–C": 3.322, "Molière": 3.56}, {"distance_Å": 2.2, "r²SCAN": 4.197, "LDA": 3.049, "PBE0": 4.063, "ωB97M-V": 4.219, "Hartree–Fock": 6.491, "MP2": 4.51, "CCSD(T)": 4.778, "ZBL": 4.438, "Kr–C": 1.534, "Molière": 1.558}, {"distance_Å": 2.4, "r²SCAN": 1.954, "LDA": 1.086, "PBE0": 1.861, "ωB97M-V": 1.925, "Hartree–Fock": 3.738, "MP2": 2.185, "CCSD(T)": 2.332, "ZBL": 2.599, "Kr–C": 0.714, "Molière": 0.688}, {"distance_Å": 2.6, "r²SCAN": 0.81, "LDA": 0.158, "PBE0": 0.765, "ωB97M-V": 0.779, "Hartree–Fock": 2.23, "MP2": 1.201, "CCSD(T)": 1.078, "ZBL": 1.549, "Kr–C": 0.335, "Molière": 0.306}, {"distance_Å": 2.8, "r²SCAN": 0.208, "LDA": -0.284, "PBE0": 0.2, "ωB97M-V": 0.2, "Hartree–Fock": 1.369, "MP2": 0.45, "CCSD(T)": 0.424, "ZBL": 0.935, "Kr–C": 0.158, "Molière": 0.137}, {"distance_Å": 3.0, "r²SCAN": -0.136, "LDA": -0.516, "PBE0": -0.125, "ωB97M-V": -0.114, "Hartree–Fock": 0.851, "MP2": 0.335, "CCSD(T)": 0.056, "ZBL": 0.57, "Kr–C": 0.075, "Molière": 0.061}, {"distance_Å": 3.25, "r²SCAN": -0.37, "LDA": -0.665, "PBE0": -0.362, "ωB97M-V": -0.331, "Hartree–Fock": 0.461, "MP2": 0.1, "CCSD(T)": -0.204, "ZBL": 0.311, "Kr–C": 0.03, "Molière": 0.023}], "closest_approach": {"about": "The turning point of a head-on collision with that energy in the centre-of-mass frame, by interpolating each method's energies.", "values": [{"energy_eV": 1, "distance_Å": {"r²SCAN": 2.556, "LDA": 2.414, "PBE0": 2.544, "ωB97M-V": 2.549, "Hartree–Fock": 2.933, "MP2": 2.64, "CCSD(T)": 2.618, "ZBL": 2.773, "Kr–C": 2.312, "Molière": 2.308}, "formulas'_errors_in_%_of_r²SCAN's_distance": {"ZBL": 8.5, "Kr–C": -9.6, "Molière": -9.7}, "of_the_methods_but_Hartree–Fock": {"spread_in_%_of_r²SCAN's_distance": 8.9, "against_ZBL": "all stop the atoms closer together"}}, {"energy_eV": 3, "distance_Å": {"r²SCAN": 2.29, "LDA": 2.204, "PBE0": 2.28, "ωB97M-V": 2.289, "Hartree–Fock": 2.484, "MP2": 2.31, "CCSD(T)": 2.331, "ZBL": 2.346, "Kr–C": 2.026, "Molière": 2.041}, "formulas'_errors_in_%_of_r²SCAN's_distance": {"ZBL": 2.4, "Kr–C": -11.5, "Molière": -10.9}, "of_the_methods_but_Hartree–Fock": {"spread_in_%_of_r²SCAN's_distance": 5.6, "against_ZBL": "all stop the atoms closer together"}}, {"energy_eV": 10, "distance_Å": {"r²SCAN": 1.951, "LDA": 1.906, "PBE0": 1.949, "ωB97M-V": 1.958, "Hartree–Fock": 2.051, "MP2": 1.971, "CCSD(T)": 1.983, "ZBL": 1.912, "Kr–C": 1.719, "Molière": 1.753}, "formulas'_errors_in_%_of_r²SCAN's_distance": {"ZBL": -2.0, "Kr–C": -11.9, "Molière": -10.2}, "of_the_methods_but_Hartree–Fock": {"spread_in_%_of_r²SCAN's_distance": 3.9, "against_ZBL": "they disagree on the sign"}}, {"energy_eV": 30, "distance_Å": {"r²SCAN": 1.617, "LDA": 1.595, "PBE0": 1.618, "ωB97M-V": 1.623, "Hartree–Fock": 1.673, "MP2": 1.631, "CCSD(T)": 1.639, "ZBL": 1.558, "Kr–C": 1.447, "Molière": 1.496}, "formulas'_errors_in_%_of_r²SCAN's_distance": {"ZBL": -3.6, "Kr–C": -10.5, "Molière": -7.5}, "of_the_methods_but_Hartree–Fock": {"spread_in_%_of_r²SCAN's_distance": 2.7, "against_ZBL": "all stop the atoms farther apart"}}, {"energy_eV": 100, "distance_Å": {"r²SCAN": 1.267, "LDA": 1.257, "PBE0": 1.269, "ωB97M-V": 1.271, "Hartree–Fock": 1.293, "MP2": 1.275, "CCSD(T)": 1.279, "ZBL": 1.219, "Kr–C": 1.16, "Molière": 1.222}, "formulas'_errors_in_%_of_r²SCAN's_distance": {"ZBL": -3.8, "Kr–C": -8.5, "Molière": -3.6}, "of_the_methods_but_Hartree–Fock": {"spread_in_%_of_r²SCAN's_distance": 1.8, "against_ZBL": "all stop the atoms farther apart"}}, {"energy_eV": 300, "distance_Å": {"r²SCAN": 0.965, "LDA": 0.961, "PBE0": 0.966, "ωB97M-V": 0.967, "Hartree–Fock": 0.976, "MP2": 0.97, "CCSD(T)": 0.971, "ZBL": 0.95, "Kr–C": 0.914, "Molière": 0.981}, "formulas'_errors_in_%_of_r²SCAN's_distance": {"ZBL": -1.6, "Kr–C": -5.3, "Molière": 1.7}, "of_the_methods_but_Hartree–Fock": {"spread_in_%_of_r²SCAN's_distance": 1.1, "against_ZBL": "all stop the atoms farther apart"}}, {"energy_eV": 1000, "distance_Å": {"r²SCAN": 0.699, "LDA": 0.697, "PBE0": 0.699, "ωB97M-V": 0.699, "Hartree–Fock": 0.702, "MP2": 0.701, "CCSD(T)": 0.701, "ZBL": 0.695, "Kr–C": 0.673, "Molière": 0.732}, "formulas'_errors_in_%_of_r²SCAN's_distance": {"ZBL": -0.6, "Kr–C": -3.8, "Molière": 4.7}, "of_the_methods_but_Hartree–Fock": {"spread_in_%_of_r²SCAN's_distance": 0.6, "against_ZBL": "all stop the atoms farther apart"}}, {"energy_eV": 3000, "distance_Å": {"r²SCAN": 0.4951, "LDA": 0.4943, "PBE0": 0.4951, "ωB97M-V": 0.4953, "Hartree–Fock": 0.4964, "MP2": 0.4959, "CCSD(T)": 0.4961, "ZBL": 0.4989, "Kr–C": 0.4852, "Molière": 0.524}, "formulas'_errors_in_%_of_r²SCAN's_distance": {"ZBL": 0.8, "Kr–C": -2.0, "Molière": 5.9}, "of_the_methods_but_Hartree–Fock": {"spread_in_%_of_r²SCAN's_distance": 0.4, "against_ZBL": "all stop the atoms closer together"}}]}, "momentum_transfer_cross_section": {"about": "The classical scattering integral of 1 − cos θ over the impact area, at that energy in the centre-of-mass frame, by our own quadrature. A calculated curve counts only where it's positive, so the pair's attraction is left out. The nuclear stopping is the energy that the moving atom loses to one at rest, integrated over the impact area, and so is that area times half its loss in a head-on collision. It's for the elements' mean masses, and leaves out electronic stopping.", "values": [{"energy_eV": 100, "area_Å²": {"r²SCAN": 5.89, "LDA": 5.79, "PBE0": 5.9, "ωB97M-V": 5.93, "Hartree–Fock": 6.16, "MP2": 5.98, "CCSD(T)": 6.02, "ZBL": 5.4, "Kr–C": 4.83, "Molière": 5.29}, "formulas'_errors_in_%_of_r²SCAN's_area": {"ZBL": -8.3, "Kr–C": -17.9, "Molière": -10.1}, "nuclear_stopping": {"Rb on La": {"energy_in_the_laboratory_eV": 162, "eV_Å²": {"r²SCAN": 449.0, "ZBL": 412.0}}, "La on Rb": {"energy_in_the_laboratory_eV": 263, "eV_Å²": {"r²SCAN": 729.0, "ZBL": 669.0}}}}, {"energy_eV": 300, "area_Å²": {"r²SCAN": 3.55, "LDA": 3.51, "PBE0": 3.56, "ωB97M-V": 3.57, "Hartree–Fock": 3.66, "MP2": 3.59, "CCSD(T)": 3.61, "ZBL": 3.35, "Kr–C": 3.09, "Molière": 3.51}, "formulas'_errors_in_%_of_r²SCAN's_area": {"ZBL": -5.7, "Kr–C": -13.0, "Molière": -1.2}, "nuclear_stopping": {"Rb on La": {"energy_in_the_laboratory_eV": 485, "eV_Å²": {"r²SCAN": 812.0, "ZBL": 766.0}}, "La on Rb": {"energy_in_the_laboratory_eV": 788, "eV_Å²": {"r²SCAN": 1320.0, "ZBL": 1240.0}}}}, {"energy_eV": 1000, "area_Å²": {"r²SCAN": 1.88, "LDA": 1.87, "PBE0": 1.88, "ωB97M-V": 1.88, "Hartree–Fock": 1.9, "MP2": 1.89, "CCSD(T)": 1.89, "ZBL": 1.85, "Kr–C": 1.73, "Molière": 2.04}, "formulas'_errors_in_%_of_r²SCAN's_area": {"ZBL": -1.3, "Kr–C": -7.7, "Molière": 8.7}, "nuclear_stopping": {"Rb on La": {"energy_in_the_laboratory_eV": 1615, "eV_Å²": {"r²SCAN": 1430.0, "ZBL": 1410.0}}, "La on Rb": {"energy_in_the_laboratory_eV": 2625, "eV_Å²": {"r²SCAN": 2330.0, "ZBL": 2300.0}}}}, {"energy_eV": 3000, "area_Å²": {"r²SCAN": 0.997, "LDA": 0.994, "PBE0": 0.997, "ωB97M-V": 0.998, "Hartree–Fock": 1.0, "MP2": 1.0, "CCSD(T)": 0.996, "ZBL": 0.995, "Kr–C": 0.938, "Molière": 1.11}, "formulas'_errors_in_%_of_r²SCAN's_area": {"ZBL": -0.2, "Kr–C": -6.0, "Molière": 11.3}, "nuclear_stopping": {"Rb on La": {"energy_in_the_laboratory_eV": 4846, "eV_Å²": {"r²SCAN": 2280.0, "ZBL": 2270.0}}, "La on Rb": {"energy_in_the_laboratory_eV": 7876, "eV_Å²": {"r²SCAN": 3700.0, "ZBL": 3700.0}}}}]}, "electronic_states": {"about": "In r²SCAN. The screening is the energy as a share of the bare nuclei's repulsion. The spin is the excess of electrons with one spin over those with the other, or 2S. Where S² is well over S(S + 1), the determinant mixes several spin states, and its spin needn't be the true ground state's. Other methods' spins are given where their lowest configuration's differs. A dipole is positive if the second atom's end is. The next configuration's energy is over the lowest's, and is given only where one that was run lies within 1 eV. It has to differ in its numbers of σ, π, δ or φ electrons, or of doubly filled orbitals.", "values": [{"distance_Å": 0.35, "screening": 0.0934, "electrons": "34 σ, 40 π, 16 δ, 4 φ", "spin": 0, "S²": 0.0, "highest_filled_level_eV": -3.98, "dipole_D": -4.23, "next_configuration_eV": 0.55, "starts_tried": 12}, {"distance_Å": 0.4, "screening": 0.0729, "electrons": "36 σ, 38 π, 16 δ, 4 φ", "spin": 2, "S²": 2.01, "highest_filled_level_eV": -4.18, "dipole_D": -0.09, "starts_tried": 13}, {"distance_Å": 0.45, "screening": 0.0584, "electrons": "36 σ, 38 π, 16 δ, 4 φ", "spin": 2, "S²": 2.01, "highest_filled_level_eV": -4.13, "dipole_D": -1.03, "starts_tried": 15}, {"distance_Å": 0.5, "screening": 0.048, "electrons": "36 σ, 38 π, 16 δ, 4 φ", "spin": 2, "S²": 2.01, "highest_filled_level_eV": -4.56, "dipole_D": -0.97, "starts_tried": 19}, {"distance_Å": 0.6, "screening": 0.0334, "electrons": "36 σ, 40 π, 17 δ, 1 φ", "spin": 4, "S²": 6.01, "highest_filled_level_eV": -4.38, "dipole_D": -0.8, "spin_in_other_methods": {"LDA": 2, "PBE0": 2, "ωB97M-V": 2, "MP2": 2}, "next_configuration_eV": 0.14, "starts_tried": 24}, {"distance_Å": 0.7, "screening": 0.0229, "electrons": "37 σ, 40 π, 17 δ", "spin": 2, "S²": 2.01, "highest_filled_level_eV": -3.08, "dipole_D": 0.14, "next_configuration_eV": 0.36, "starts_tried": 18}, {"distance_Å": 0.8, "screening": 0.0159, "electrons": "38 σ, 40 π, 16 δ", "spin": 0, "S²": 0.0, "highest_filled_level_eV": -2.97, "dipole_D": 0.55, "next_configuration_eV": 0.69, "starts_tried": 17}, {"distance_Å": 0.9, "screening": 0.0116, "electrons": "38 σ, 40 π, 16 δ", "spin": 0, "S²": 0.0, "highest_filled_level_eV": -2.87, "dipole_D": 0.77, "spin_in_other_methods": {"Hartree–Fock": 2}, "next_configuration_eV": 0.07, "starts_tried": 16}, {"distance_Å": 1.0, "screening": 0.00864, "electrons": "37 σ, 41 π, 16 δ", "spin": 2, "S²": 2.01, "highest_filled_level_eV": -2.88, "dipole_D": 1.84, "next_configuration_eV": 0.34, "starts_tried": 17}, {"distance_Å": 1.1, "screening": 0.00657, "electrons": "37 σ, 41 π, 16 δ", "spin": 2, "S²": 2.02, "highest_filled_level_eV": -3.03, "dipole_D": 2.37, "next_configuration_eV": 0.19, "starts_tried": 19}, {"distance_Å": 1.2, "screening": 0.00502, "electrons": "37 σ, 42 π, 15 δ", "spin": 4, "S²": 6.01, "highest_filled_level_eV": -3.18, "dipole_D": 3.25, "spin_in_other_methods": {"LDA": 0, "PBE0": 0, "ωB97M-V": 0, "MP2": 0, "CCSD(T)": 0}, "next_configuration_eV": 0.04, "starts_tried": 25}, {"distance_Å": 1.3, "screening": 0.00382, "electrons": "38 σ, 42 π, 14 δ", "spin": 4, "S²": 6.24, "highest_filled_level_eV": -3.29, "dipole_D": 1.56, "spin_in_other_methods": {"LDA": 0, "ωB97M-V": 0, "MP2": 0, "CCSD(T)": 0}, "next_configuration_eV": 0.03, "starts_tried": 29}, {"distance_Å": 1.4, "screening": 0.0029, "electrons": "39 σ, 41 π, 14 δ", "spin": 4, "S²": 6.01, "highest_filled_level_eV": -2.95, "dipole_D": 0.09, "next_configuration_eV": 0.25, "starts_tried": 28}, {"distance_Å": 1.5, "screening": 0.0022, "electrons": "40 σ, 40 π, 14 δ", "spin": 0, "S²": 1.01, "highest_filled_level_eV": -3.21, "dipole_D": -0.38, "spin_in_other_methods": {"LDA": 2, "PBE0": 2, "ωB97M-V": 2, "Hartree–Fock": 4, "CCSD(T)": 2}, "next_configuration_eV": 0.15, "starts_tried": 22}, {"distance_Å": 1.6, "screening": 0.00167, "electrons": "40 σ, 40 π, 14 δ", "spin": 0, "S²": 1.01, "highest_filled_level_eV": -2.77, "dipole_D": 0.23, "spin_in_other_methods": {"LDA": 2, "PBE0": 2, "ωB97M-V": 2, "Hartree–Fock": 4, "MP2": 2, "CCSD(T)": 2}, "next_configuration_eV": 0.23, "starts_tried": 20}, {"distance_Å": 1.8, "screening": 0.000975, "electrons": "40 σ, 41 π, 13 δ", "spin": 2, "S²": 2.28, "highest_filled_level_eV": -2.65, "dipole_D": -0.2, "next_configuration_eV": 0.1, "starts_tried": 20}, {"distance_Å": 2.0, "screening": 0.00056, "electrons": "40 σ, 41 π, 13 δ", "spin": 2, "S²": 2.26, "highest_filled_level_eV": -2.53, "dipole_D": -1.04, "next_configuration_eV": 0.04, "starts_tried": 20}, {"distance_Å": 2.2, "screening": 0.000304, "electrons": "40 σ, 42 π, 12 δ", "spin": 2, "S²": 2.04, "highest_filled_level_eV": -2.84, "dipole_D": -2.31, "next_configuration_eV": 0.12, "starts_tried": 23}, {"distance_Å": 2.4, "screening": 0.000154, "electrons": "40 σ, 42 π, 12 δ", "spin": 2, "S²": 2.05, "highest_filled_level_eV": -2.82, "dipole_D": -3.02, "next_configuration_eV": 0.07, "starts_tried": 22}, {"distance_Å": 2.6, "screening": 6.94e-05, "electrons": "40 σ, 42 π, 12 δ", "spin": 2, "S²": 2.09, "highest_filled_level_eV": -2.77, "dipole_D": -3.79, "next_configuration_eV": 0.05, "starts_tried": 21}, {"distance_Å": 2.8, "screening": 1.91e-05, "electrons": "40 σ, 42 π, 12 δ", "spin": 2, "S²": 2.16, "highest_filled_level_eV": -2.75, "dipole_D": -4.45, "next_configuration_eV": 0.07, "starts_tried": 21}, {"distance_Å": 3.0, "screening": -1.34e-05, "electrons": "40 σ, 42 π, 12 δ", "spin": 2, "S²": 2.23, "highest_filled_level_eV": -2.71, "dipole_D": -4.94, "next_configuration_eV": 0.12, "starts_tried": 20}, {"distance_Å": 3.25, "screening": -3.96e-05, "electrons": "40 σ, 42 π, 12 δ", "spin": 2, "S²": 2.28, "highest_filled_level_eV": -2.66, "dipole_D": -5.43, "next_configuration_eV": 0.19, "starts_tried": 21}]}, "convergence_with_the_basis": [{"distance_Å": 0.5, "r²SCAN_eV": {"double_zeta": 2957.7, "triple_zeta": 2915.7, "quadruple_zeta": 2902.3}, "triple_over_quadruple_in_%": 0.5}, {"distance_Å": 1.0, "r²SCAN_eV": {"double_zeta": 265.9, "triple_zeta": 262.4, "quadruple_zeta": 260.7}, "triple_over_quadruple_in_%": 0.7}, {"distance_Å": 1.6, "r²SCAN_eV": {"double_zeta": 32.07, "triple_zeta": 31.72, "quadruple_zeta": 31.4}, "triple_over_quadruple_in_%": 1.0}, {"distance_Å": 2.2, "r²SCAN_eV": {"double_zeta": 4.223, "triple_zeta": 4.197, "quadruple_zeta": 4.154}, "triple_over_quadruple_in_%": 1.0}], "against_VASP": {"about": "How close VASP's PAW files can come. These are other runs than those above: r²SCAN without spin and with Fermi smearing of 0.3 eV, for the pair and its atoms, so that both codes treat spin and occupations alike. The values are free energies. VASP had its PBE-made files, a cubic box of 11 Å and the stated cutoff. Its error is against PySCF with all electrons, and includes those of its frozen cores, its overlapping spheres, its cutoff and its box, and that of PySCF's basis. The box's reached 3.5% in tests with Cs, at 3 eV. VASP's error is given as a percentage only where the all-electron repulsion is over 3 eV. A null is a run that didn't converge or finish, as VASP's may not where its spheres overlap far.", "values": [{"distance_Å": 1.0, "all_electrons_eV": 262.6, "VASP_eV": {"Rb_pv and La_s at 400 eV": 208.3, "Rb_sv and La at 400 eV": 148.9, "Rb_sv_GW and La_GW at 900 eV": 258.3}, "error_in_%": {"Rb_pv and La_s at 400 eV": -20.7, "Rb_sv and La at 400 eV": -43.3, "Rb_sv_GW and La_GW at 900 eV": -1.6}}, {"distance_Å": 1.1, "all_electrons_eV": 181.5, "VASP_eV": {"Rb_pv and La_s at 400 eV": 155.2, "Rb_sv and La at 400 eV": 107.9, "Rb_sv_GW and La_GW at 900 eV": 182.9}, "error_in_%": {"Rb_pv and La_s at 400 eV": -14.5, "Rb_sv and La at 400 eV": -40.5, "Rb_sv_GW and La_GW at 900 eV": 0.7}}, {"distance_Å": 1.2, "all_electrons_eV": 126.9, "VASP_eV": {"Rb_pv and La_s at 400 eV": 116.0, "Rb_sv and La at 400 eV": 91.27, "Rb_sv_GW and La_GW at 900 eV": 128.9}, "error_in_%": {"Rb_pv and La_s at 400 eV": -8.6, "Rb_sv and La at 400 eV": -28.1, "Rb_sv_GW and La_GW at 900 eV": 1.6}}, {"distance_Å": 1.3, "all_electrons_eV": 89.08, "VASP_eV": {"Rb_pv and La_s at 400 eV": 86.56, "Rb_sv and La at 400 eV": 79.92, "Rb_sv_GW and La_GW at 900 eV": 91.42}, "error_in_%": {"Rb_pv and La_s at 400 eV": -2.8, "Rb_sv and La at 400 eV": -10.3, "Rb_sv_GW and La_GW at 900 eV": 2.6}}, {"distance_Å": 1.4, "all_electrons_eV": 63.08, "VASP_eV": {"Rb_pv and La_s at 400 eV": 64.29, "Rb_sv and La at 400 eV": 63.0, "Rb_sv_GW and La_GW at 900 eV": 65.14}, "error_in_%": {"Rb_pv and La_s at 400 eV": 1.9, "Rb_sv and La at 400 eV": -0.1, "Rb_sv_GW and La_GW at 900 eV": 3.3}}, {"distance_Å": 1.5, "all_electrons_eV": 44.7, "VASP_eV": {"Rb_pv and La_s at 400 eV": 47.43, "Rb_sv and La at 400 eV": 46.4, "Rb_sv_GW and La_GW at 900 eV": 46.13}, "error_in_%": {"Rb_pv and La_s at 400 eV": 6.1, "Rb_sv and La at 400 eV": 3.8, "Rb_sv_GW and La_GW at 900 eV": 3.2}}, {"distance_Å": 1.6, "all_electrons_eV": 31.84, "VASP_eV": {"Rb_pv and La_s at 400 eV": 34.75, "Rb_sv and La at 400 eV": 33.46, "Rb_sv_GW and La_GW at 900 eV": 32.61}, "error_in_%": {"Rb_pv and La_s at 400 eV": 9.1, "Rb_sv and La at 400 eV": 5.1, "Rb_sv_GW and La_GW at 900 eV": 2.4}}, {"distance_Å": 1.8, "all_electrons_eV": 16.43, "VASP_eV": {"Rb_pv and La_s at 400 eV": 18.34, "Rb_sv and La at 400 eV": 17.17, "Rb_sv_GW and La_GW at 900 eV": 16.5}, "error_in_%": {"Rb_pv and La_s at 400 eV": 11.6, "Rb_sv and La at 400 eV": 4.5, "Rb_sv_GW and La_GW at 900 eV": 0.4}}, {"distance_Å": 2.0, "all_electrons_eV": 8.526, "VASP_eV": {"Rb_pv and La_s at 400 eV": 9.495, "Rb_sv and La at 400 eV": 8.818, "Rb_sv_GW and La_GW at 900 eV": 8.519}, "error_in_%": {"Rb_pv and La_s at 400 eV": 11.4, "Rb_sv and La at 400 eV": 3.4, "Rb_sv_GW and La_GW at 900 eV": -0.1}}, {"distance_Å": 2.2, "all_electrons_eV": 4.389, "VASP_eV": {"Rb_pv and La_s at 400 eV": 4.887, "Rb_sv and La at 400 eV": 4.535, "Rb_sv_GW and La_GW at 900 eV": 4.42}, "error_in_%": {"Rb_pv and La_s at 400 eV": 11.3, "Rb_sv and La at 400 eV": 3.3, "Rb_sv_GW and La_GW at 900 eV": 0.7}}, {"distance_Å": 2.4, "all_electrons_eV": 2.239, "VASP_eV": {"Rb_pv and La_s at 400 eV": 2.544, "Rb_sv and La at 400 eV": 2.326, "Rb_sv_GW and La_GW at 900 eV": 2.281}}]}, "notes_on_the_results": {"doubts": ["CCSD(T) gave no result at 0.6 Å, as it or its Hartree–Fock run didn't converge, or its frozen orbitals had no gap above them in the smaller basis."]}, "run_times": ["a free atom's levels in PySCF, in r²SCAN and then Hartree–Fock, to choose its frozen core, 2 runs (1 atoms): 5 to 38 s each on 16 vCPUs (AMD EPYC).", "all-electron runs of a free atom in PySCF: a search of its configurations in r²SCAN, and then LDA, PBE0, ωB97M-V, Hartree–Fock, MP2 and CCSD(T), 2 runs (1 atoms): 30 to 1,109 s each on 16 vCPUs (AMD EPYC, Intel Xeon).", "all-electron runs of the pair at each distance in PySCF: a search of its configurations in r²SCAN, and then LDA, PBE0, ωB97M-V, Hartree–Fock, MP2 and CCSD(T) (2 atoms): 9,781 s on 32 vCPUs (AMD EPYC).", "a search of the pair's configurations, in all-electron Hartree–Fock in PySCF (2 atoms): 11,593 s on 16 vCPUs (AMD EPYC).", "all-electron runs of a free atom in PySCF, from each high-spin filling of its s and d orbitals: r²SCAN, LDA, PBE0, ωB97M-V, Hartree–Fock, MP2 and CCSD(T) (1 atoms): 570 s on 16 vCPUs (AMD EPYC).", "all-electron r²SCAN single points without spin in PySCF, of the pair and its atoms (2 atoms): 251 s on 16 vCPUs (Intel Xeon)."]}